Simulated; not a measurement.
{"property": "core-level binding energies and their shifts (XPS)", "surface": "hydroxylated β-Ga₂O₃(010), with 5.8 terminal OH and 5.8 bridging OH per nm²", "species": "What this step leaves on the surface.", "step": "Oxidant's insertion, on hydroxylated β-Ga₂O₃(010), with 5.8 terminal OH and 5.8 bridging OH per nm²: first GaEt₃ binds at O–H and loses Et as C₂H₆; and in this step O₃ enters a C–H bond of the grafted group's Et", "equation": "O–GaEt₂* + O₃ → O–GaEt(CH₂CH₂–OOOH)*", "notation": "A star marks what is bound to the surface. The atoms before a grafted atom count the surface's hydrogens that its ligands have taken, and it may be bonded to more. Et is ethyl.", "molecules": ["GaEt₃, triethylgallium (TEGa)", "O₃, ozone"], "structure_from": "r²SCAN+rVV10 in our DFT code relaxed it, after a search with a learned potential. In that functional the step's energy is -2.82 eV, where a negative one is downhill. That doesn't show that the step occurs, and the product may have lower forms.", "series": ["Core levels after a step on several surfaces: first GaEt₃ binds at X–H and loses Et as C₂H₆; and in this step O₃ enters a C–H bond of the grafted group's Et, changing the surface", "Core levels after a step on hydroxylated β-Ga₂O₃(010), with 5.8 terminal OH and 5.8 bridging OH per nm²: first GaL₃ binds at O–H and loses L as HL; and in this step O₃ enters a C–H bond of the grafted group's L, changing the ligand L"], "slab": "The slab was cut from the bulk crystal, with 6 planes, of which the lowest 2 are held. Water was split on it, at places that were sought with the learned potential PET-MAD and ranked in r²SCAN+rVV10. Its back has the same ending, which is held too. Here its cell has 91 O, 49 Ga, 41 H and 4 C in all, on 1.37 nm², which makes 0.73 of the added species per nm². The clean face is metastable, as a rearranged form of a slab of 168 atoms lies about 0.9 eV lower in r²SCAN+rVV10.", "definition": "A binding energy is the energy that takes one electron out of that atom's core shell, with the other electrons relaxed and the nuclei held, as in the main line of an X-ray photoelectron spectrum (XPS). It counts from the clean face's vacuum level, with the substrate's own lines held where they are on the clean face, as spectra are aligned in practice. A measured spectrum counts from the sample's Fermi level, and so lies several eV lower, so it's the distances between the lines here, the substrate's included, that compare with one. A shift is this line less the other, so that a positive one is a higher binding energy. Its initial-state part is the change in the depth of the shell's Kohn–Sham level without a hole, and its final-state part is the rest, which is negative where the hole is better screened. Satellites, multiplets and vibrations are left out.", "method": "Plane-wave PAW DFT in VASP 6.6.1, in r²SCAN, HSE06 and PBEsol, all on that one structure, with a cutoff of 450 eV, real-space projectors, Gaussian smearing of 0.05 eV, the Γ point, and the Coulomb kernel cut off across the vacuum. The PAW files are O, Ga_d, H and C. Each energy is the difference of two self-consistent total energies, with and without the hole (ΔSCF). The hole is spherical and has no spin, and the rest of the core is frozen. The runs have no spin. The electron leaves the slab. Our own classical correction turns the thin slab, with a hole in every cell, into a thick solid with one hole. It treats the hole as a charge in a layered dielectric (after Komsa and Pasquarello, Phys. Rev. Lett. 110, 095505, 2013), whose permittivity is the slab's own answer to a field in r²SCAN. With a hole the bands' fillings are held, with few or no empty bands, so VASP's warnings of too few bands and of their order are expected. The energy is minimised until a step gains under 3 meV, or for at most 16 steps (twice, if those still gain over 30), in PBEsol from the ground state's orbitals, and then in each other functional from the last one's. That aims at the state which grows out of the ground state, though where the hole pulls an empty level down, electrons can drift into it. Charges are Bader's, from critic2, and count the hole's own. They're only a rough guide to a shift, since a hole makes its atom's basin swell, and the border between two atoms of one element moves easily. So a species' gain of Bader electrons overstates what the hole draws from the slab, most of all where its atom is bonded to the surface. A bond here is a distance within about 0.4 Å of the sum of two covalent radii.", "scale": "The calculation gives only differences, so each functional is made to match one measured line of each element, which no shift depends on: Ga 2p3/2 at 1116.4 eV from the Fermi level in gallium (as given by the X-Ray Data Booklet), with HSE06 made to match r²SCAN on GaMe3 gas instead; O 1s at 539.9 eV in H2O gas (as given by Ozaki et al., 2016); C 1s at 290.84 eV in CH4 gas (as given by Wang and Chong, 2025). ", "known_errors": "Our lab check was on OH, water and small molecules on oxides, half of them on TiO₂. r²SCAN missed 14 measured shifts between two lines of one element in one sample by 0.30 eV on average, or 11% of their mean size (HSE06 by 0.31 eV and PBEsol by 0.29 eV), and by 1.1 at most, and had the right sign in 14 of the 14 of 0.2 eV or more. It missed 4 distances between lines of unlike elements by 0.34 eV on average, or 0.16% (HSE06 by 0.26 eV and PBEsol by 0.53 eV), and by 0.5 at most. That met our own marks. It had no case like this one, with such a species on this sort of substrate, so these values' errors may be larger. The scale of Ga is set in a metallic crystal, and carries over to other materials less well. On such scales r²SCAN's binding energies of gases were off from measurements by -0.1 to +0.1 eV for Sn, -1.2 to -0.3 eV for Ti, -1.1 to -0.3 eV for Cr, +0.3 to +0.4 eV for Fe and +0.2 to +0.9 eV for Co (at most 0.3%), and no other element was tested. A distance between such a line and another element's has that error too, and shifts between like compounds should be surer. On the molecules by which we chose the PAW files, r²SCAN's shifts differed on average from those of all-electron PySCF, whose whole core relaxes, by 0.04 eV for Ga (2%; 4 molecules; 0.29 eV in the final-state part alone), 0.03 eV for O (2%; 8 molecules; 0.05 eV in the final-state part alone) and 0.05 eV for C (1%; 10 molecules; 0.03 eV in the final-state part alone). In tests on a few insulators and semiconductors, a line moved by 0.03 eV on average and 0.16 at most with the holes twice as far apart, at the same coverage (21 holes, in PBEsol); by 0.03 eV on average and 0.10 at most with a thicker slab (9 holes, in PBEsol); by 0.01 eV on average and 0.08 at most with a finer k-mesh (15 holes, in PBEsol); by 0.03 eV on average and 0.13 at most with a cutoff of 600 eV and exact projectors (9 holes, in r²SCAN). Between our thin slabs of one compound, the distance of the substrate's own lines from each other varies by up to about 0.4 eV (0.7 in SrTiO₃). No shift of a surface species from a free molecule was checked against measurements, and such a one also has the error of the face's vacuum level. The lines are for this coverage, and include the field of the species in the other cells. In three PBEsol tests outside metals, a quarter of the coverage moved a line by 0.14 to 0.37 eV, or 14 to 27% of the species' change to the vacuum level. A line also depends on its structure: bonds 0.02 Å shorter moved one molecule's Hf 4f by 0.22 eV.", "substrate": {"about": "Its own lines are of a hole on one atom near the clean slab's middle, which is only 6 Å under its outermost atoms, moved by their initial-state shifts to the mean of that element's atoms there.", "binding_energy_eV": {"Ga 2p3/2": {"r²SCAN": 1122.49, "HSE06": 1122.66, "PBEsol": 1122.23}, "O 1s": {"r²SCAN": 535.74, "HSE06": 535.76, "PBEsol": 535.77}}, "standard_deviation_of_those_atoms'_levels_in_r²SCAN_eV": {"Ga": 0.1, "O": 0.19}, "electronic_permittivity_in_the_slab's_middle_in_r²SCAN": 3.7, "change_of_the_vacuum_level_from_the_clean_face's_in_r²SCAN_eV": -0.13}, "lines": [{"line": "Ga 2p3/2", "atom": "Ga1", "which_is": "Ga in C4H10GaO3, bonded to 2 C, and to 2 O of the surface", "atoms_like_it_with_itself": 1, "bond_lengths_ang": {"C": [1.97, 1.98], "surface O": [1.92, 1.98]}, "height_over_the_clean_face's_outermost_heavy_atom_ang": 0.0, "binding_energy_eV": {"r²SCAN": 1122.04, "HSE06": 1122.12, "PBEsol": 1121.85}, "shifts": [{"from": "the substrate's own line", "eV": {"r²SCAN": -0.45, "HSE06": -0.54, "PBEsol": -0.38}, "initial-state_part_in_r²SCAN_eV": -0.14, "final-state_part_in_r²SCAN_eV": -0.31}, {"from": "free GaEt3's Ga bonded to 3 C", "eV": {"r²SCAN": -0.72, "HSE06": -0.65, "PBEsol": -0.81}, "initial-state_part_in_r²SCAN_eV": 0.12, "final-state_part_in_r²SCAN_eV": -0.84}], "in_r²SCAN": {"bader_charge_without_and_with_the_hole_e": [1.5, 1.8], "species'_gain_of_bader_electrons_with_the_hole": 0.26, "correction_for_the_hole's_images_already_included_eV": 2.6}}, {"line": "O 1s", "atom": "O2", "which_is": "O in C4H10GaO3, bonded to C and O", "atoms_like_it_with_itself": 1, "bond_lengths_ang": {"C": [1.45], "O": [1.46]}, "height_over_the_clean_face's_outermost_heavy_atom_ang": 0.5, "doubt": "Its energy was slow to settle, probably as electrons drifted into a level that the hole pulls down. So every functional's value may include some or all of that transfer, and a measured line may be split, or lie higher. ", "binding_energy_eV": {"r²SCAN": 538.56, "HSE06": 538.76, "PBEsol": 538.54}, "shifts": [{"from": "the substrate's own line", "eV": {"r²SCAN": 2.82, "HSE06": 3.0, "PBEsol": 2.77}, "initial-state_part_in_r²SCAN_eV": 2.41, "final-state_part_in_r²SCAN_eV": 0.41}, {"from": "free O3's O bonded to O", "eV": {"r²SCAN": -3.19, "HSE06": -3.0, "PBEsol": -3.24}, "initial-state_part_in_r²SCAN_eV": -0.9, "final-state_part_in_r²SCAN_eV": -2.29}], "in_r²SCAN": {"bader_charge_without_and_with_the_hole_e": [-0.62, -0.37], "species'_gain_of_bader_electrons_with_the_hole": 0.16, "correction_for_the_hole's_images_already_included_eV": 2.69}}, {"line": "C 1s", "atom": "C3", "which_is": "C in C4H10GaO3, bonded to 2 H, C and Ga", "atoms_like_it_with_itself": 1, "bond_lengths_ang": {"H": [1.09, 1.09], "C": [1.54], "Ga": [1.97]}, "height_over_the_clean_face's_outermost_heavy_atom_ang": 0.6, "binding_energy_eV": {"r²SCAN": 288.54, "HSE06": 288.6, "PBEsol": 288.59}, "shifts": [{"from": "free GaEt3's C bonded to 2 H, C and Ga", "eV": {"r²SCAN": -0.94, "HSE06": -0.92, "PBEsol": -1.02}, "initial-state_part_in_r²SCAN_eV": 0.18, "final-state_part_in_r²SCAN_eV": -1.12}], "in_r²SCAN": {"bader_charge_without_and_with_the_hole_e": [-0.3, -1.2], "species'_gain_of_bader_electrons_with_the_hole": 0.17, "correction_for_the_hole's_images_already_included_eV": 2.64}}, {"line": "C 1s", "atom": "C4", "which_is": "C in C4H10GaO3, bonded to 2 H, C and Ga", "atoms_like_it_with_itself": 1, "bond_lengths_ang": {"H": [1.09, 1.09], "C": [1.51], "Ga": [1.98]}, "height_over_the_clean_face's_outermost_heavy_atom_ang": 1.6, "binding_energy_eV": {"r²SCAN": 289.1, "HSE06": 289.16, "PBEsol": 289.17}, "shifts": [{"from": "free GaEt3's C bonded to 2 H, C and Ga", "eV": {"r²SCAN": -0.39, "HSE06": -0.36, "PBEsol": -0.43}, "initial-state_part_in_r²SCAN_eV": 0.54, "final-state_part_in_r²SCAN_eV": -0.93}], "in_r²SCAN": {"bader_charge_without_and_with_the_hole_e": [-0.29, -1.15], "species'_gain_of_bader_electrons_with_the_hole": 0.16, "correction_for_the_hole's_images_already_included_eV": 2.76}}, {"line": "O 1s", "atom": "O5", "which_is": "O in C4H10GaO3, bonded to 2 O", "atoms_like_it_with_itself": 1, "bond_lengths_ang": {"O": [1.41, 1.46]}, "hydrogen_bonds": ["accepted from O, 1.91 Å from the H"], "height_over_the_clean_face's_outermost_heavy_atom_ang": 0.7, "doubt": "Its energy was slow to settle, probably as electrons drifted into a level that the hole pulls down. So every functional's value may include some or all of that transfer, and a measured line may be split, or lie higher. ", "binding_energy_eV": {"r²SCAN": 540.01, "HSE06": 540.23, "PBEsol": 540.03}, "shifts": [{"from": "the substrate's own line", "eV": {"r²SCAN": 4.27, "HSE06": 4.47, "PBEsol": 4.26}, "initial-state_part_in_r²SCAN_eV": 3.68, "final-state_part_in_r²SCAN_eV": 0.59}, {"from": "free O3's O bonded to 2 O", "eV": {"r²SCAN": -7.29, "HSE06": -7.29, "PBEsol": -7.22}, "initial-state_part_in_r²SCAN_eV": -4.64, "final-state_part_in_r²SCAN_eV": -2.65}], "in_r²SCAN": {"bader_charge_without_and_with_the_hole_e": [-0.09, -0.01], "species'_gain_of_bader_electrons_with_the_hole": 0.19, "correction_for_the_hole's_images_already_included_eV": 2.67}}, {"line": "O 1s", "atom": "O6", "which_is": "O in C4H10GaO3, bonded to H and O", "atoms_like_it_with_itself": 1, "bond_lengths_ang": {"H": [1.0], "O": [1.41]}, "hydrogen_bonds": ["donated to O, 1.66 Å from the H"], "height_over_the_clean_face's_outermost_heavy_atom_ang": 1.4, "doubt": "Its energy was slow to settle, probably as electrons drifted into a level that the hole pulls down. So every functional's value may include some or all of that transfer, and a measured line may be split, or lie higher. ", "binding_energy_eV": {"r²SCAN": 538.39, "HSE06": 538.55, "PBEsol": 538.3}, "shifts": [{"from": "the substrate's own line", "eV": {"r²SCAN": 2.65, "HSE06": 2.79, "PBEsol": 2.53}, "initial-state_part_in_r²SCAN_eV": 1.72, "final-state_part_in_r²SCAN_eV": 0.93}, {"from": "free O3's O bonded to O", "eV": {"r²SCAN": -3.36, "HSE06": -3.2, "PBEsol": -3.47}, "initial-state_part_in_r²SCAN_eV": -1.59, "final-state_part_in_r²SCAN_eV": -1.77}], "in_r²SCAN": {"bader_charge_without_and_with_the_hole_e": [-0.61, -0.38], "species'_gain_of_bader_electrons_with_the_hole": 0.18, "correction_for_the_hole's_images_already_included_eV": 2.69}}, {"line": "C 1s", "atom": "C7", "which_is": "C in C4H10GaO3, bonded to 2 H, O and C", "atoms_like_it_with_itself": 1, "bond_lengths_ang": {"H": [1.09, 1.09], "O": [1.45], "C": [1.51]}, "height_over_the_clean_face's_outermost_heavy_atom_ang": 1.8, "binding_energy_eV": {"r²SCAN": 291.46, "HSE06": 291.58, "PBEsol": 291.38}, "shifts": [{"from": "free GaEt3's C bonded to 3 H and C", "eV": {"r²SCAN": 1.14, "HSE06": 1.24, "PBEsol": 1.04}, "initial-state_part_in_r²SCAN_eV": 2.23, "final-state_part_in_r²SCAN_eV": -1.09}], "in_r²SCAN": {"bader_charge_without_and_with_the_hole_e": [0.42, -0.58], "species'_gain_of_bader_electrons_with_the_hole": 0.14, "correction_for_the_hole's_images_already_included_eV": 2.79}}, {"line": "C 1s", "atom": "C8", "which_is": "C in C4H10GaO3, bonded to 3 H and C", "atoms_like_it_with_itself": 1, "bond_lengths_ang": {"H": [1.09, 1.09, 1.09], "C": [1.54]}, "height_over_the_clean_face's_outermost_heavy_atom_ang": 1.6, "binding_energy_eV": {"r²SCAN": 289.59, "HSE06": 289.62, "PBEsol": 289.54}, "shifts": [{"from": "free GaEt3's C bonded to 3 H and C", "eV": {"r²SCAN": -0.73, "HSE06": -0.71, "PBEsol": -0.8}, "initial-state_part_in_r²SCAN_eV": 0.33, "final-state_part_in_r²SCAN_eV": -1.06}], "in_r²SCAN": {"bader_charge_without_and_with_the_hole_e": [0.03, -1.08], "species'_gain_of_bader_electrons_with_the_hole": 0.12, "correction_for_the_hole's_images_already_included_eV": 2.78}}, {"line": "O 1s", "atom": "O9", "which_is": "surface O bonded to H and Ga, and to Ga of the species", "atoms_like_it_with_itself": 1, "bond_lengths_ang": {"H": [0.97], "Ga": [1.91], "species Ga": [1.98]}, "height_over_the_clean_face's_outermost_heavy_atom_ang": -0.3, "binding_energy_eV": {"r²SCAN": 537.44, "HSE06": 537.45, "PBEsol": 537.36}, "shifts": [{"from": "the substrate's own line", "eV": {"r²SCAN": 1.7, "HSE06": 1.7, "PBEsol": 1.59}, "initial-state_part_in_r²SCAN_eV": 0.83, "final-state_part_in_r²SCAN_eV": 0.87}], "in_r²SCAN": {"bader_charge_without_and_with_the_hole_e": [-1.29, -0.82], "correction_for_the_hole's_images_already_included_eV": 2.52}}, {"line": "O 1s", "atom": "O10", "which_is": "surface O bonded to 2 Ga, and to Ga of the species", "atoms_like_it_with_itself": 1, "bond_lengths_ang": {"Ga": [1.86, 1.92], "species Ga": [1.92]}, "height_over_the_clean_face's_outermost_heavy_atom_ang": -1.7, "binding_energy_eV": {"r²SCAN": 535.85, "HSE06": 535.88, "PBEsol": 535.9}, "shifts": [{"from": "the substrate's own line", "eV": {"r²SCAN": 0.11, "HSE06": 0.12, "PBEsol": 0.13}, "initial-state_part_in_r²SCAN_eV": 0.16, "final-state_part_in_r²SCAN_eV": -0.05}], "in_r²SCAN": {"bader_charge_without_and_with_the_hole_e": [-1.28, -0.78], "correction_for_the_hole's_images_already_included_eV": 2.42}}], "agreement_of_the_functionals": {"shifts_whose_sign_they_agree_on": 14, "shifts_whose_sign_they_disagree_on": 0, "their_mean_span": "0.16 eV, or 7% of the shifts' mean size"}, "clean_face's_top_atoms'_binding_energies_in_r²SCAN_eV": ["O bonded to H and Ga, 0.2 Å deep: 536.30", "O bonded to H and Ga, 0.6 Å deep: 536.90", "Ga bonded to 4 O, 1.6 Å deep: 1122.52", "O bonded to H and 2 Ga, 1.7 Å deep: 536.92", "Ga bonded to 5 O, 1.9 Å deep: 1122.60", "Ga bonded to 6 O, 3.2 Å deep: 1122.49", "O bonded to 3 Ga, 1.9 Å deep: 535.66", "O bonded to 4 Ga, 3.3 Å deep: 535.92", "Ga bonded to 4 O, 3.4 Å deep: 1122.70"], "structure": {"about": "In Å, with z along the outward normal. The atoms with lines are numbered, and the rest of the species and the slab's nearest atoms follow.", "cell_ang": [[11.595, 0.0, 0.0], [-2.913, 11.854, 0.0], [0.0, 0.0, 24.0]], "atoms": ["Ga1 0.00 0.00 0.00", "O2 -0.95 -2.85 0.45", "C3 -1.38 1.29 0.53", "C4 0.38 -1.20 1.53", "O5 -1.96 -3.86 0.68", "O6 -1.34 -4.93 1.37", "C7 -0.75 -2.18 1.72", "C8 -0.83 2.25 1.59", "O9 1.67 1.01 -0.32", "O10 -0.05 -0.87 -1.71", "H -0.38 1.71 2.44", "H -0.06 2.91 1.19", "H -1.61 2.89 2.00", "H -2.22 0.72 0.95", "H -1.80 1.89 -0.28", "H -1.68 -1.67 1.98", "H -1.19 -5.60 0.65", "H -0.54 -2.96 2.46", "H 1.36 -1.68 1.54", "H 0.37 -0.53 2.40", "H 1.66 1.87 0.12", "O -1.47 -7.06 -0.10", "Ga -0.17 0.13 -3.28", "H -2.40 -6.99 0.19", "Ga 2.58 1.08 -2.00", "H -2.61 -4.37 -1.04", "H 1.47 -3.01 0.18", "Ga 0.22 -2.76 -1.90", "H -0.73 3.55 -1.06", "O -2.95 2.92 -1.93", "H 0.61 -7.05 0.18", "Ga -3.28 1.05 -1.96", "O -0.21 3.14 -1.79", "O 1.73 -2.82 -0.73", "H 2.48 -1.32 -1.15", "H 0.87 5.17 0.25", "O -4.44 0.77 -0.52", "O 2.91 -0.79 -1.87", "O 1.63 4.65 -0.04", "O 2.89 2.93 -1.93", "O -2.89 -0.85 -1.83", "O -1.33 -2.86 -3.31", "O -0.18 -4.62 -1.85", "O -2.92 -4.77 -1.87"]}, "run_times": ["the ground state of a slab in VASP, in PBEsol and then r²SCAN and then HSE06, with its answer to a field (185 atoms): 4,648 s on 16 vCPUs (Intel Xeon).", "a core hole of a slab in VASP, in PBEsol and then r²SCAN and then HSE06, 10 runs (185 atoms): 2,277 to 4,333 s each on 16 vCPUs (AMD EPYC, Intel Xeon)."]}